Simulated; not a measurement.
{"formula": "Li4AlTcO6", "space_group": "C2", "property": "orbital make-up of the electronic states", "method": {"name": "r²SCAN, with Löwdin's projections of the states", "program": "our DFT code", "known_error": "In our tests on 61 crystals, our DFT code and VASP agreed within 0.05 eV on a centre and 1 point on a share nine times in ten, but another choice of orbitals often changes a share by 10 to 60% of itself, and typically moves a centre by 0.1 eV, or by 0.3 for an early metal's d and 0.7 for a metal's p."}, "notes": ["Our DFT code projects the states on free atoms' orbitals, made orthogonal by Löwdin's method, and our own script averages over energy, so counts and shares are approximate.", "A shell's centre is the mean energy of the middle 80% of its filled states, over all its element's atoms, and its marks are the means around their 10% and 90% points. Its count includes its share of the bonds, so a formally empty shell has one too.", "What a shell has below the lowest energy that is counted, as in the 2s bands of N, O and F, is left out, so its count can be short.", "Energies are from the Fermi level, and states are counted down to −12 eV. A shell may have gaps between its marks, so its centre is a mean and needn't be a level. Weight in a distant band can pull a mark far out, and the centre too.", "Densities of states are of both spins, and are converged to about 5%, except beside narrow peaks and in dips. Those at the Fermi level are averaged over about 0.1 eV, so beside a steep edge they take in its tail.", "The rest of the states lies in shells that aren't named, such as most elements' outer s, or in no orbital, as between the atoms. Most metals' empty p shells aren't projected on, so their neighbours' counts and shares take in part of that weight.", "The remaining notes are on the crystal's structure and ground state.", "Without a U, r²SCAN can turn an insulating oxide or halide with moments into a metal.", "r²SCAN can give a metal moments that are too large, or that the real one lacks, and can choose the wrong order."], "caution": "The crystal's structure or ground state is in some doubt; see the notes after the results.", "structure": {"cell": {"a": 5.053, "b": 8.599, "c": 5.069, "beta": 110.32}, "sites": [["Li", "2a", 0, 0, 0], ["Li", "2a", 0, 0.3169, 0], ["Li", "2a", 0, 0.6508, 0], ["Li", "2b", 0, 0.1485, 0.5], ["Al", "2b", 0, 0.8227, 0.5], ["Tc", "2b", 0, 0.4834, 0.5], ["O", "4c", 0.2189, 0.6585, 0.7265], ["O", "4c", 0.2385, 0.8343, 0.2751], ["O", "4c", 0.2464, 0.9749, 0.7275]], "relaxed_in": "r²SCAN", "starting_structure": "a calculated one from the Open Quantum Materials Database"}, "values": {"filled_shells": {"Al 3p": {"electrons_per_atom": 0.6, "centre_eV": -5.48, "lower_mark_eV": -6.8, "upper_mark_eV": -3.1}, "Tc 4d": {"electrons_per_atom": 4.6, "centre_eV": -4.64, "lower_mark_eV": -6.9, "upper_mark_eV": -0.4}, "O 2p": {"electrons_per_atom": 5.1, "centre_eV": -3.9, "lower_mark_eV": -6.5, "upper_mark_eV": -2.2}}, "states_at_the_fermi_level_per_eV_per_atom": 0.039, "mean_states_per_eV_per_atom_in_ranges_from_the_fermi_level": {"−1.5 to 0 eV": 0.11, "−0.3 to 0 eV": 0.18, "0 to 0.3 eV": 0.21, "0 to 1.5 eV": 0.11}, "shares_at_the_fermi_level_percent": {"Tc 4d": 54, "O 2p": 42, "the rest": 3}, "states_at_the_fermi_level_per_eV_per_atom_of_its_element": {"Al 3p": 0.002, "Tc 4d": 0.25, "O 2p": 0.033}}, "ground_state": {"method": "r²SCAN", "program": "our DFT code", "energy_above_hull_meV_per_atom": 31, "magnetic_order": "ferromagnetic", "kind_of_order_is_decided_in_this_method": false}, "notes_on_the_results": {"notes": ["Within 1.5 eV of the Fermi level the density of states, per eV and atom and averaged over about 0.1 eV, is highest (0.36) at −0.30 eV. It stays above half of that from −0.62 to −0.18 eV. Unaveraged, it is under 0.002, as in a gap or a very light band, from about −1.77 to −0.87 eV.", "The remaining notes are on the crystal's structure and ground state.", "The magnetic order is undecided, since the lowest states are too close to rank with confidence.", "The gap depends on the order: in r²SCAN and on the same k-points, another state, with opposed spins and no net moment, has a gap of 0.38 eV."]}, "run_times": {"this_property": ["Our DFT code, r²SCAN single point with density of states (12 atoms, 648 k-points, 3,584-point k-mesh for the density of states, spin-polarised): 3.6 min on 16 vCPUs (Intel Xeon)."]}}